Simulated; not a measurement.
{"material": "amorphous Al₀.₆Ta₀.₄O₁.₉ on Si", "family": "amorphous insulators on silicon, germanium and other cubic channels", "design": {"channel": "Si", "host": "Al", "guest": "Ta", "share": 0.4, "nitrogen": 0}, "what": "one cell of amorphous Al₀.₆Ta₀.₄O₁.₉", "formula": "Al23Ta15O72", "method": "Quenched from the melt with the learned potential PET-MAD, which also gave the vibrations, and relaxed with its cell in r²SCAN (our DFT code). The gap with vibrations is from one snapshot, so its difference from the gap at rest is noisy. A gap is at Γ. It passes over one filled level for every 20 anions, and up to as many empty ones that are spread over fewer than ten atoms. The optical permittivity is from r²SCAN in VASP.", "check_against_measurements": {"summary": "This method failed its check, against internal photoemission from one group on 12 channels and photoemission from seven groups on silicon. Between channels, a change in the insulator's conduction edge over the channel's valence edge was 0.68 eV off (root mean square), where 0.5 was allowed and predicting no change gives 0.70. A change of insulator was 0.69 eV off for electrons, against 0.64, and 0.87 for holes, against 0.92. Without silica, both were about twice as far off as predicting no change. Against internal photoemission, the conduction edges of insulators other than silica lay 0.5 eV too low on silicon, on average, and 0.5 eV too high on germanium. Barriers for holes were 0.7 eV too high on average, and Al₂O₃'s and HfO₂'s on silicon 0.9 to 2.3 eV too high. Nine of the alloy channels weren't compared, SiGe among them. The channel's gap, which the barrier for electrons subtracts, is unchecked, as are the density, the permittivity and the bonds.", "properties": {}}, "caveats": ["By our own rule, a cell is partly crystallised if its cations' strongest Bragg peak is over half a perfect crystal's. Glassy ones have 0.15 to 0.4 of it, and some lie between.", "The hybrid's gaps of these glasses can miss those of real films by about 2 eV either way. Silica's is 9.9 eV against a measured 8.9 (Afanas'ev and Stesmans, 2000)."], "quench_ps": 13.8, "partly_crystallised": false, "density_g_cm3": 5.089, "optical_permittivity_zz": 3.201, "gap_ev": {"r2scan": 4.29, "hse06": 5.424, "dielectric_dependent_pbe0": 6.806, "dielectric_dependent_pbe0_with_vibrations": 6.441}, "cations": {"Al": {"anions_around": 4.478, "median_bond_angstrom": 1.809}, "Ta": {"anions_around": 5.667, "median_bond_angstrom": 1.973}}, "largest_force_left_ev_angstrom": 0.04, "structure_from_learned_potential": {"lattice_angstrom": [[11.45, 0.0, 0.0], [0.0, 11.45, 0.0], [0.0, 0.0, 11.45]], "sites_fractional": [["O", 0.9972, 0.9476, 0.9535], ["O", 0.5081, 0.4203, 0.487], ["O", 0.9366, 0.5267, 0.643], ["O", 0.4477, 0.6161, 0.2998], ["O", 0.4096, 0.8711, 0.9237], ["Al", 0.8135, 0.1831, 0.3401], ["O", 0.8715, 0.7358, 0.6262], ["O", 0.7069, 0.8849, 0.0845], ["O", 0.0269, 0.9335, 0.7053], ["Ta", 0.5791, 0.7228, 0.6947], ["O", 0.0853, 0.8406, 0.2476], ["Al", 0.7626, 0.0221, 0.1333], ["O", 0.4196, 0.799, 0.707], ["O", 0.071, 0.3561, 0.789], ["Al", 0.4191, 0.4874, 0.379], ["O", 0.8405, 0.4935, 0.8359], ["Al", 0.6888, 0.4623, 0.7782], ["Ta", 0.0904, 0.5754, 0.1924], ["Al", 0.3374, 0.3991, 0.1171], ["Al", 0.1424, 0.8412, 0.5945], ["Al", 0.4194, 0.4727, 0.606], ["O", 0.8601, 0.8082, 0.3988], ["O", 0.3384, 0.1516, 0.9777], ["Al", 0.9929, 0.2924, 0.1284], ["O", 0.708, 0.4366, 0.623], ["O", 0.5398, 0.7416, 0.0837], ["O", 0.372, 0.6418, 0.9008], ["O", 0.7049, 0.627, 0.7502], ["O", 0.7474, 0.3005, 0.427], ["O", 0.6561, 0.0393, 0.4622], ["O", 0.2869, 0.7835, 0.5036], ["Al", 0.9559, 0.0956, 0.9625], ["O", 0.1724, 0.6069, 0.3296], ["O", 0.2717, 0.2605, 0.1593], ["O", 0.3677, 0.373, 0.7065], ["O", 0.913, 0.3241, 0.0003], ["Ta", 0.655, 0.0623, 0.6355], ["Ta", 0.9907, 0.9427, 0.3294], ["Ta", 0.0688, 0.207, 0.4168], ["O", 0.7025, 0.1128, 0.2493], ["O", 0.3185, 0.7789, 0.1585], ["O", 0.9387, 0.2395, 0.2638], ["O", 0.3201, 0.5295, 0.496], ["O", 0.9526, 0.7154, 0.8415], ["O", 0.4358, 0.1149, 0.2156], ["Ta", 0.3592, 0.2626, 0.8296], ["O", 0.8881, 0.9819, 0.2102], ["Al", 0.3164, 0.7717, 0.8371], ["O", 0.1949, 0.8303, 0.936], ["O", 0.5628, 0.0354, 0.0023], ["O", 0.9708, 0.1606, 0.8242], ["O", 0.0951, 0.0686, 0.3173], ["O", 0.7331, 0.3063, 0.8407], ["Ta", 0.5607, 0.8716, 0.9684], ["Al", 0.7942, 0.8346, 0.5392], ["O", 0.6973, 0.0644, 0.7965], ["Ta", 0.9174, 0.3445, 0.839], ["Al", 0.4647, 0.1384, 0.0668], ["Al", 0.9546, 0.6394, 0.5405], ["O", 0.5076, 0.1956, 0.8234], ["O", 0.0414, 0.9173, 0.4951], ["O", 0.4736, 0.5013, 0.0738], ["Al", 0.3592, 0.2363, 0.301], ["Ta", 0.0517, 0.8411, 0.8391], ["O", 0.1865, 0.7799, 0.7374], ["Ta", 0.1812, 0.8414, 0.1059], ["O", 0.3403, 0.3826, 0.9507], ["O", 0.6447, 0.7978, 0.5671], ["O", 0.4953, 0.5959, 0.6468], ["Ta", 0.3798, 0.9092, 0.5736], ["Al", 0.2244, 0.6475, 0.4649], ["O", 0.6237, 0.2161, 0.6108], ["O", 0.4958, 0.2095, 0.3959], ["Al", 0.9627, 0.0229, 0.5836], ["O", 0.1013, 0.6902, 0.0761], ["O", 0.0624, 0.1512, 0.5856], ["O", 0.86, 0.5649, 0.4436], ["Al", 0.089, 0.2102, 0.7312], ["Al", 0.6461, 0.7911, 0.1929], ["Ta", 0.5469, 0.0442, 0.3391], ["Al", 0.4393, 0.5073, 0.9196], ["Al", 0.8639, 0.628, 0.7501], ["Al", 0.2149, 0.1445, 0.0743], ["O", 0.7, 0.6763, 0.2643], ["O", 0.2159, 0.9987, 0.1139], ["O", 0.0633, 0.1703, 0.0545], ["O", 0.2325, 0.18, 0.772], ["Al", 0.5965, 0.294, 0.4808], ["O", 0.4228, 0.9784, 0.4298], ["O", 0.5738, 0.902, 0.2674], ["Ta", 0.8505, 0.405, 0.5473], ["O", 0.9933, 0.3472, 0.4587], ["O", 0.0953, 0.6918, 0.538], ["O", 0.9418, 0.6187, 0.2347], ["O", 0.2711, 0.5413, 0.1331], ["Al", 0.8321, 0.6637, 0.3271], ["O", 0.2264, 0.2411, 0.3934], ["O", 0.8017, 0.1088, 0.0085], ["O", 0.9086, 0.0947, 0.4353], ["O", 0.5078, 0.998, 0.6475], ["Ta", 0.6564, 0.1827, 0.9122], ["O", 0.8861, 0.3001, 0.6653], ["O", 0.6249, 0.8219, 0.8308], ["Ta", 0.411, 0.6383, 0.1464], ["O", 0.3958, 0.3861, 0.2695], ["O", 0.5708, 0.2467, 0.0395], ["O", 0.5538, 0.462, 0.8396], ["O", 0.0736, 0.4172, 0.1553], ["O", 0.2441, 0.9725, 0.6165], ["O", 0.8128, 0.9748, 0.6071]]}, "structure_after_r2scan": {"lattice_angstrom": [[11.161, 0.062, -0.109], [0.062, 11.581, 0.297], [-0.109, 0.297, 11.334]], "sites_fractional": [["O", 0.0158, 0.9399, 0.9883], ["O", 0.5145, 0.4224, 0.4801], ["O", 0.9424, 0.523, 0.6449], ["O", 0.4446, 0.6215, 0.2753], ["O", 0.4323, 0.8929, 0.8954], ["Al", 0.8215, 0.1856, 0.347], ["O", 0.8744, 0.7289, 0.6247], ["O", 0.7244, 0.8787, 0.0651], ["O", 0.0094, 0.9458, 0.7428], ["Ta", 0.5769, 0.7074, 0.6881], ["O", 0.0785, 0.8459, 0.2489], ["Al", 0.7366, 0.0172, 0.1458], ["O", 0.4173, 0.7951, 0.6987], ["O", 0.0696, 0.3528, 0.8355], ["Al", 0.4296, 0.4937, 0.3618], ["O", 0.8355, 0.485, 0.8391], ["Al", 0.6893, 0.4478, 0.7658], ["Ta", 0.081, 0.5911, 0.167], ["Al", 0.3314, 0.411, 0.1107], ["Al", 0.1531, 0.8169, 0.5858], ["Al", 0.4137, 0.4704, 0.5898], ["O", 0.8606, 0.8019, 0.4007], ["O", 0.3328, 0.1622, 0.9833], ["Al", 0.996, 0.2978, 0.1412], ["O", 0.7111, 0.4062, 0.6138], ["O", 0.5346, 0.7657, 0.0724], ["O", 0.3816, 0.6554, 0.9096], ["O", 0.7079, 0.6044, 0.7169], ["O", 0.7649, 0.2997, 0.433], ["O", 0.6594, 0.0269, 0.4735], ["O", 0.2887, 0.7749, 0.4906], ["Al", 0.9532, 0.0832, 0.9848], ["O", 0.1611, 0.6188, 0.307], ["O", 0.2603, 0.2749, 0.161], ["O", 0.3618, 0.3714, 0.6941], ["O", 0.8861, 0.3259, 0.0317], ["Ta", 0.6523, 0.0438, 0.6458], ["Ta", 0.985, 0.938, 0.3403], ["Ta", 0.0791, 0.1944, 0.4274], ["O", 0.7053, 0.1347, 0.2545], ["O", 0.3011, 0.7799, 0.1444], ["O", 0.9577, 0.2371, 0.2811], ["O", 0.3186, 0.5253, 0.4707], ["O", 0.9469, 0.7093, 0.8431], ["O", 0.4339, 0.1311, 0.2226], ["Ta", 0.3475, 0.2678, 0.827], ["O", 0.878, 0.9883, 0.2226], ["Al", 0.3256, 0.7887, 0.8363], ["O", 0.2134, 0.8536, 0.9295], ["O", 0.568, 0.0397, 0.0289], ["O", 0.9584, 0.1599, 0.8468], ["O", 0.1035, 0.0552, 0.3412], ["O", 0.7331, 0.2929, 0.8335], ["Ta", 0.5889, 0.8902, 0.939], ["Al", 0.7919, 0.8317, 0.5404], ["O", 0.6628, 0.0225, 0.8254], ["Ta", 0.912, 0.3378, 0.8718], ["Al", 0.4628, 0.1426, 0.0724], ["Al", 0.9544, 0.6378, 0.5368], ["O", 0.4997, 0.193, 0.8216], ["O", 0.0308, 0.9014, 0.517], ["O", 0.4713, 0.5047, 0.0689], ["Al", 0.3636, 0.2458, 0.3041], ["Ta", 0.0518, 0.8318, 0.8533], ["O", 0.1776, 0.7751, 0.7415], ["Ta", 0.1646, 0.8657, 0.0986], ["O", 0.3363, 0.3913, 0.941], ["O", 0.637, 0.7985, 0.5632], ["O", 0.4782, 0.5944, 0.6346], ["Ta", 0.3828, 0.9016, 0.5574], ["Al", 0.2245, 0.6456, 0.441], ["O", 0.6416, 0.1974, 0.621], ["O", 0.5148, 0.2126, 0.4058], ["Al", 0.9634, 0.0126, 0.5995], ["O", 0.0827, 0.716, 0.0493], ["O", 0.0617, 0.1399, 0.5961], ["O", 0.8657, 0.5599, 0.4386], ["Al", 0.0632, 0.2193, 0.7372], ["Al", 0.6452, 0.8016, 0.1803], ["Ta", 0.5593, 0.06, 0.3422], ["Al", 0.4408, 0.5108, 0.9141], ["Al", 0.867, 0.619, 0.7504], ["Al", 0.2122, 0.1555, 0.0839], ["O", 0.6873, 0.6881, 0.2696], ["O", 0.2224, 0.0101, 0.1271], ["O", 0.0557, 0.1733, 0.0683], ["O", 0.2168, 0.19, 0.7717], ["Al", 0.6185, 0.3043, 0.5004], ["O", 0.435, 0.9654, 0.4089], ["O", 0.62, 0.9371, 0.2443], ["Ta", 0.8727, 0.3998, 0.5486], ["O", 0.0083, 0.3413, 0.4669], ["O", 0.1014, 0.678, 0.5297], ["O", 0.9291, 0.6308, 0.2161], ["O", 0.2606, 0.5511, 0.1118], ["Al", 0.8281, 0.6647, 0.3216], ["O", 0.2375, 0.2336, 0.4019], ["O", 0.795, 0.1023, 0.0164], ["O", 0.9072, 0.0851, 0.4454], ["O", 0.4946, 0.0004, 0.6388], ["Ta", 0.6489, 0.1757, 0.9172], ["O", 0.9224, 0.2998, 0.6768], ["O", 0.6352, 0.7865, 0.8256], ["Ta", 0.4069, 0.6527, 0.1169], ["O", 0.4002, 0.3901, 0.2624], ["O", 0.5692, 0.2512, 0.0331], ["O", 0.5538, 0.4658, 0.8304], ["O", 0.0604, 0.4328, 0.1469], ["O", 0.2415, 0.9573, 0.5994], ["O", 0.8101, 0.9608, 0.623]]}, "run_times": ["r²SCAN and HSE06 on the channel's crystal in our DFT code (8 atoms): 26 s on 16 vCPUs (Intel Xeon).", "melt, quench and vibrations of the glass with PET-MAD, 6 runs (110 atoms): 2,132 to 2,252 s each on 4 vCPUs (AMD EPYC).", "r²SCAN relaxation of the glass in our DFT code, 6 runs (110 atoms): 205 to 323 s each on 16 vCPUs (AMD EPYC, Intel Xeon).", "levels of the glass in our DFT code, once with HSE06 and twice with dielectric-dependent PBE0, 6 runs (110 atoms): 183 to 778 s each on 16 vCPUs (AMD EPYC, Intel Xeon).", "melt and quench of the insulator on the channel with PET-MAD, 10 runs (220 atoms): 683 to 1,716 s each on 16 vCPUs (AMD EPYC, Intel Xeon).", "r²SCAN relaxation of the stack in our DFT code, 10 runs (220 atoms): 88 to 521 s each on 16 vCPUs (AMD EPYC, Intel Xeon)."]}